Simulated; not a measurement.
{"formula": "Mg2GaAl9", "space_group": "P4/mmm", "property": "relaxed structure and formation energy", "method": {"name": "r²SCAN", "program": "dft", "known_error": "On alloys and other crystals with few anions or none in our tests, it missed measured formation enthalpies by 0.05 eV per atom and volumes by 1.5% on average. Its competing phases and elements may have used any of our builds. Put on one zero, their energies agreed within 0.13 meV per atom in nine of ten, but about one magnetic run in fifty ended in another state."}, "notes": ["A learned potential took the relaxation's first steps, and DFT finished it. No distortion of lower symmetry was looked for, except any that an order of spins or orbitals brings, so the crystal may be unstable against one.", "The hull is built from a list of measured and predicted phases of these elements, in the same method. Most of those were relaxed by a learned potential and then loosely by DFT, which in a few left the potential's cell as it was.", "The states at the Fermi level are averaged over about 0.1 eV.", "A label such as Al1 counts that element's sites, in the structure's order.", "The formation energy is relative to hcp Mg, α-Ga and fcc Al.", "Our list of phases has no other structure of this formula, so none was compared."], "values": {"formation_energy_eV_per_atom": 0.029, "energy_above_hull_meV_per_atom": 68, "cohesive_energy_eV_per_atom": 3.19, "band_gap_eV": 0.0, "states_at_fermi_level_per_eV_per_atom": 0.36, "unenhanced_sommerfeld_coefficient_mJ_per_K2_per_mol_of_atoms": 0.84, "density_g_per_cm3": 2.95, "volume_Å3_per_atom": 16.92, "magnetic_order": "none", "dimensions_of_bonding": 3, "is_polar": false, "nearest_neighbours_Å": {"Al–Al": 2.85, "Ga–Al": 2.85, "Mg–Al": 2.88}, "neighbours": {"Mg": "12 Al (4 at 2.88, 4 at 2.89 and 4 at 2.90 Å) [cuboctahedron]", "Ga": "12 Al (8 at 2.85 and 4 at 2.88 Å) [cuboctahedron]", "Al1": "8 Al at 2.85 Å and 4 Ga at 2.88 Å [cuboctahedron]", "Al2": "8 Al (4 at 2.88 and 4 at 2.91 Å) and 4 Mg at 2.89 Å [cuboctahedron]", "Al3": "4 Mg at 2.88 Å and 8 Al (4 at 2.89 and 4 at 2.91 Å) [cuboctahedron]", "Al4": "2 Ga at 2.85 Å, 8 Al (2 at 2.85, 4 at 2.88 and 2 at 2.89 Å) and 2 Mg at 2.90 Å [cuboctahedron]"}, "lowest_mixture_of_other_formulas": [{"formula": "Al", "share_of_atoms": 0.75}, {"formula": "Mg2Ga", "space_group": "P-62c", "share_of_atoms": 0.25, "formation_energy_eV_per_atom": -0.154, "structure_is_from": "the Materials Project"}], "energy_above_that_mixture_meV_per_atom": 68}, "structure": {"cell": {"a": 4.073, "c": 12.241}, "sites": [["Mg", "2g", 0, 0, 0.3322], ["Ga", "1a", 0, 0, 0], ["Al", "1c", 0.5, 0.5, 0], ["Al", "2e", 0, 0.5, 0.5], ["Al", "2h", 0.5, 0.5, 0.3307], ["Al", "4i", 0, 0.5, 0.163]], "relaxed_in": "r²SCAN", "before_relaxation": {"source": "a calculated one from the Alexandria database", "space_group": "P4/mmm", "cell": {"a": 4.106, "c": 12.431}, "sites": [["Mg", "2g", 0, 0, 0.3307], ["Ga", "1a", 0, 0, 0], ["Al", "1c", 0.5, 0.5, 0], ["Al", "2e", 0, 0.5, 0.5], ["Al", "2h", 0.5, 0.5, 0.3304], ["Al", "4i", 0, 0.5, 0.1619]]}}, "notes_on_the_results": {"notes": ["No moments survive from a start with parallel spins."]}, "run_times": {"relaxation_and_ground_state": ["The learned potential PET-MAD, first guess at the structure, which DFT may not use (12 atoms): 15 s on 4 vCPUs (AMD EPYC).", "r²SCAN single point, 4 runs (12 atoms): from 8 s (144 k-points, light settings) to 12 s (432 k-points) on 4 vCPUs (AMD EPYC), summing to 41 s.", "r²SCAN relaxation, 2 runs (12 atoms): 7 s (432 k-points, 4 steps) and 9 s (243 k-points, 5 steps) on 16 vCPUs (AMD EPYC).", "r²SCAN single point with band energies (12 atoms, 256 k-points, bands at 130 k-points): 8 s on 16 vCPUs (AMD EPYC).", "Together these used 10 vCPU-minutes."]}}